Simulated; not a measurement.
{"series": "Guests put into the same voids of amorphous Ta₇₅Si₂₅, in which only the guest changes", "guest": "Rh", "host": "amorphous Ta₇₅Si₂₅", "what": "One extra Rh atom, put in turn into each cell's roomiest void and the roomiest that lies 4.5 Å or more from that, and the lowest way that was found out of the place in which it comes to rest. That can be the site of a host atom, which it has pushed away. These are single hops, often uphill or with neighbours moving too, and not a path across the film.", "method": "Plane-wave PAW DFT in our DFT code, in neutral cells at the host's own lattice, with a Gaussian smearing of 0.1 eV and no vibrational terms. r²SCAN relaxed the atoms to about 0.025 eV/Å, and ran climbing-image elastic bands to 0.06, at the one k-point (¼, ¼, ¼) and without the program's default test that a top has only one unstable direction. Its energies are single points with a search for lower electronic states, on a shifted 2×2×2 mesh, with a smooth cutoff centred on 510 eV, and are extrapolated to no smearing. PBEsol and RPBE have the same structures, scaled to the host's volume in that functional, with no relaxation or search of their own, so a very low barrier can come out negative. They start from r²SCAN's state, or for a foreign guest from V to Ni afresh, with a moment on it.", "search": "The learned potential PET-MAD-S 1.6 let the guest fall, up to six times, to any lower state that it found within 2 Å or behind a barrier under 0.3 eV. It then pulled it in up to 16 directions until it rested in a well 2 Å or more away, and relaxed up to six of those paths. r²SCAN ran up to four of the lowest. From r²SCAN's start, another learned potential then made bands to up to 32 points around the guest, and r²SCAN ran up to three of the lowest. Where r²SCAN met a lower start, both searches proposed again from there, for up to six rounds in all. r²SCAN's lowest band from the last start that moves the guest 1.8 Å or more is given, with any that ends in a well preferred.", "definitions": "The solution energy is the cell's with the guest, less the host's and that of an atom of the guest's element. Where the host relaxed to a lower state once the guest was taken out, that state is the reference (host_settled_by_eV). The barrier is the path's top over its start, and the top over the element is the sum of those two. Any settling of the glass along the path counts in its top and end. An element's reference is its crystal, relaxed in each functional: face-centred cubic Rh. A rate is (kT/h) exp(−barrier/kT), with that prefactor assumed, for a guest that is already at the start. It ignores the hop back, and so is no rate of diffusion. Neighbours lie within 0.45 Å of the sum of the two covalent radii. Charges and volumes are Bader's, and are null where the program warned of unstable basins at or beside the guest, and for Be, whose charges proved erratic. Moments are Hirshfeld's, and in a host that is otherwise no magnet a small one on the cell alone may be an artefact. atoms_near lists those within 3.6 Å of the guest, by their x, y and z from it in Å. band is at the one k-point, and gives each image's distance of the guest from its start in Å, and its energy in eV. Of the other bands, an unfinished one was usually stopped as too high, so its top is no saddle, and one to no well ends under 0.05 eV below its top. band's_warnings are the program's own codes. estimated_change_at_a_relaxed_volume_eV comes from the pressures and the bulk modulus, and isn't included in any value.", "lab_check": "This missed its check. It rests on three loose measurements of Cu's activation energy, with a mark of 25% on average. The last probably includes the energy of solution, and our mean top over the element is 58% under it. We found no value that we could use for amorphous Ta–N, Ta–Si–N, Ti–Si–N, W–N or a carbide. In 32 scored cases in metallic glasses the same barrier was on average 53% off, and too low in all. So these single hops' barriers and rates shouldn't be taken for those of long-range diffusion. No solution energy was checked.", "known_errors": "Sites differ, so in nitrides and carbides a case's mean solution energy has a standard error of about 0.24 eV (34% of its typical size), and its mean barrier one of 0.23 eV (18%). In other hosts those are 0.16 eV (26%) and 0.18 eV (16%). A missed path leaves a barrier too high, and a missed site leaves a solution energy too high and usually its barrier too low. A settling of the glass that no run exposed counts as binding, and leaves a solution energy too low. The later rounds of the search lowered the first round's top by over 0.1 eV in 161 of 791 voids. In 5% of hops the motion across the top is chiefly the host's, so the barrier of the guest's own step may differ. In 15 cases, a search twice as hard from another seed moved 90 solution energies by a mean of 0.24 eV (31% of their mean size): 22 down and 14 up by over 0.1 eV, and at worst by 2.0. It moved 88 barriers by a mean of 0.29 eV (22% of their mean size): 22 down and 24 up by over 0.1 eV, and at worst by 2.5. It moved those 15 cases' mean barriers by a mean of 0.16 eV (12% of their mean size). Going from the one k-point to the mesh moved 1309 barriers of voids and vacancies by a mean of 0.05 eV (5% of their mean size), and a 3×3×3 mesh then moved 16 voids' barriers by a mean of 0.02 eV (1% of their mean size). VASP's r²SCAN, on the same structures, differed from 23 barriers by a mean of 0.005 eV (0.5% of their mean size). The test of a top's order left 13 voids' barriers unchanged, 12 of them in metallic glasses. Three more, in trial cells of nitrides, gave no comparison, as the repeat found a lower start. No larger cell was tried.", "the_host": {"cells": "3 periodic cells with no surface, chosen from four or five for a low energy and no strong Bragg peak, though so small a cell can be partly ordered or demixed. Learned potentials quenched them from the melt (NEP89, under 1 GPa, at about 4 and 60 K/ps). The learned PET-MAD-S 1.6 annealed each briefly and kept whichever of 770 or more local disturbances, swaps of unlike atoms among them, lowered it, and r²SCAN relaxed it to about zero stress. Such a glass can still settle further, and a deposited film can be more porous, less pure or crystalline.", "atoms_in_a_cell": {"Si": 25, "Ta": 75}, "in_r²SCAN_without_spin": {"density_g_cm3": 13.92, "one_cell's_rough_bulk_modulus_GPa": 210, "states_at_the_Fermi_level_per_eV_and_atom": 0.59, "mean_Bader_charges_e": {"Si": -1.31, "Ta": 0.44}}}, "over_the_voids": {"solution_energy_eV": {"count": 6, "mean": {"r²SCAN": -0.12, "PBEsol": -0.13, "RPBE": -0.13}, "r²SCAN's_range": [-0.57, 0.27], "r²SCAN's_standard_error": 0.15, "methods'_agreement_beyond_0.05_eV": {"on_each_member's_sign": {"agree": 6, "disagree": 0}, "on_each_pair's_order": {"agree": 13, "disagree": 0, "too_close_to_tell": 2}}}, "barrier_eV": {"count": 6, "mean": {"r²SCAN": 1.11, "PBEsol": 1.08, "RPBE": 1.03}, "r²SCAN's_range": [0.64], "r²SCAN's_standard_error": 0.15, "methods'_agreement_beyond_0.05_eV": {"on_each_member's_sign": {"agree": 6, "disagree": 0}, "on_each_pair's_order": {"agree": 12, "disagree": 1, "too_close_to_tell": 2}}}, "top_over_the_element_eV": {"count": 6, "mean": {"r²SCAN": 0.98, "PBEsol": 0.95, "RPBE": 0.9}, "r²SCAN's_range": [0.7, 1.31], "r²SCAN's_standard_error": 0.11, "methods'_agreement_beyond_0.05_eV": {"on_each_member's_sign": {"agree": 6, "disagree": 0}, "on_each_pair's_order": {"agree": 13, "disagree": 0, "too_close_to_tell": 2}}}}, "voids": [{"cell": 1, "solution_energy_eV": {"r²SCAN": 0.26, "PBEsol": 0.22, "RPBE": 0.22}, "barrier_eV": {"r²SCAN": 0.64, "PBEsol": 0.65, "RPBE": 0.55}, "top_over_the_element_eV": {"r²SCAN": 0.89, "PBEsol": 0.87, "RPBE": 0.77}, "end_over_start_eV": {"r²SCAN": 0.19, "PBEsol": 0.27, "RPBE": 0.16}, "log10_of_the_hop's_rate_per_s": {"100 °C": {"r²SCAN": 4.3, "PBEsol": 4.0, "RPBE": 5.4, "spread": 1.4}, "400 °C": {"r²SCAN": 8.4, "PBEsol": 8.2, "RPBE": 9.0, "spread": 0.8}}, "in_r²SCAN": {"start's_distance_from_the_void_Å": 1.5, "at_the_start": {"neighbours": {"Si": {"count": 2, "shortest_Å": 2.46, "mean_Å": 2.59}, "Ta": {"count": 10, "shortest_Å": 2.41, "mean_Å": 2.91}}, "charge_e": -1.32, "volume_Å³": 18.2, "moment_μB": 0.0, "atoms_near": "Ta -1.23 -0.26 2.06; Si 0.10 2.16 1.18; Ta 1.72 1.49 -1.03; Ta -0.04 -2.37 -1.04; Si 1.57 -0.75 -2.08; Ta -0.91 0.07 -2.60; Ta -2.53 -1.18 -0.56; Ta 2.71 -1.30 0.27; Ta 2.14 0.73 2.03; Ta 1.05 -2.14 2.06; Ta -2.46 2.07 0.89; Ta -0.71 3.20 -1.24"}, "host_atoms_displaced_over_1_Å_at_the_start": {}, "rise_in_the_cell's_pressure_on_insertion_GPa": 1.94, "estimated_change_at_a_relaxed_volume_eV": {"solution_energy": -0.1, "barrier": -0.01}, "at_the_top": {"neighbours": {"Si": {"count": 2, "shortest_Å": 2.27, "mean_Å": 2.57}, "Ta": {"count": 8, "shortest_Å": 2.47, "mean_Å": 2.82}}, "charge_e": -1.54, "volume_Å³": 19.1, "moment_μB": 0.0, "atoms_near": "Si -0.39 1.48 -1.67; Ta 0.19 -2.41 -0.51; Ta 0.03 2.26 1.19; Ta 1.93 -0.74 1.63; Ta 1.49 -0.34 -2.31; Ta -2.61 0.97 0.13; Ta -0.87 -1.64 2.14; Si -2.24 -1.78 -0.12; Ta -1.49 -0.73 -2.56; Ta 1.93 2.67 -1.00; Si 2.64 1.79 1.40"}, "moving_most_across_the_top": "the guest", "at_the_end": {"neighbours": {"Si": {"count": 2, "shortest_Å": 2.44, "mean_Å": 2.44}, "Ta": {"count": 8, "shortest_Å": 2.51, "mean_Å": 2.81}}, "charge_e": -1.51, "volume_Å³": 18.8, "moment_μB": 0.0}, "jump_Å": 3.25, "neighbours_left_behind": 8, "other_atoms_that_moved_over_1_Å": [], "band": [[0.0, 0.0], [0.5, 0.21], [0.9, 0.27], [1.3, 0.24], [1.5, 0.23], [1.7, 0.17], [1.8, 0.16], [2.1, 0.42], [2.6], [3.0, 0.52], [3.2, 0.43]], "other_bands'_tops_eV": ["0.82", "1.79 (unfinished)", "2.20 (unfinished)"], "moved_with_spin": false, "rise_in_the_cell's_pressure_from_start_to_top_GPa": 0.11}}, {"cell": 1, "solution_energy_eV": {"r²SCAN": -0.31, "PBEsol": -0.28, "RPBE": -0.37}, "barrier_eV": {"PBEsol": 1.56, "RPBE": 1.52}, "top_over_the_element_eV": {"RPBE": 1.15}, "end_over_start_eV": {"PBEsol": 0.09, "RPBE": 0.19}, "log10_of_the_hop's_rate_per_s": {"100 °C": {"r²SCAN": -8.6, "PBEsol": -8.1, "RPBE": -7.6, "spread": 1.0}, "400 °C": {"r²SCAN": 1.2, "PBEsol": 1.5, "RPBE": 1.8, "spread": 0.6}}, "in_r²SCAN": {"start's_distance_from_the_void_Å": 1.0, "at_the_start": {"neighbours": {"Si": {"count": 3, "shortest_Å": 2.28, "mean_Å": 2.46}, "Ta": {"count": 8, "shortest_Å": 2.49, "mean_Å": 2.88}}, "charge_e": -1.48, "volume_Å³": 18.0, "moment_μB": 0.0, "atoms_near": "Si 0.73 1.30 1.72; Si -0.36 -1.84 -1.62; Ta -1.60 -1.74 0.80; Ta 1.65 0.23 -1.98; Si -2.55 0.63 -0.27; Ta -0.39 2.63 -0.37; Ta 2.55 -0.77 0.70; Ta 0.46 -1.10 2.64; Ta -1.29 0.33 -2.74; Ta -1.94 0.93 2.21; Ta 2.47 2.44 0.07; Ta 0.97 -3.44 0.06"}, "host_atoms_displaced_over_1_Å_at_the_start": {}, "rise_in_the_cell's_pressure_on_insertion_GPa": 1.86, "estimated_change_at_a_relaxed_volume_eV": {"solution_energy": -0.09, "barrier": -0.04}, "at_the_top": {"neighbours": {"Si": {"count": 2, "shortest_Å": 2.32, "mean_Å": 2.38}, "Ta": {"count": 6, "shortest_Å": 2.44, "mean_Å": 2.7}}, "charge_e": -1.45, "volume_Å³": 18.5, "moment_μB": 0.0}, "moving_most_across_the_top": "the guest", "at_the_end": {"neighbours": {"Si": {"count": 2, "shortest_Å": 2.36, "mean_Å": 2.65}, "Ta": {"count": 9, "shortest_Å": 2.49, "mean_Å": 2.85}}, "charge_e": -1.33, "volume_Å³": 17.9, "moment_μB": 0.0}, "jump_Å": 2.19, "neighbours_left_behind": 6, "other_atoms_that_moved_over_1_Å": ["Ta 1.1"], "band": [[0.0, 0.0], [0.0, 0.14], [0.3, 0.51], [0.7, 1.23], [1.2, 1.73], [1.6, 1.29], [1.9, 0.61], [2.1, 0.39], [2.2, 0.31]], "other_bands'_tops_eV": ["1.73", "1.74", "2.06", "2.48 (unfinished)", "3.04 (unfinished)"], "moved_with_spin": false, "rise_in_the_cell's_pressure_from_start_to_top_GPa": 0.39}}, {"cell": 2, "solution_energy_eV": {"r²SCAN": -0.57, "PBEsol": -0.55, "RPBE": -0.55}, "barrier_eV": {"r²SCAN": 1.31, "RPBE": 1.18}, "top_over_the_element_eV": {"r²SCAN": 0.74, "PBEsol": 0.73, "RPBE": 0.64}, "end_over_start_eV": {"r²SCAN": 0.52, "PBEsol": 0.59, "RPBE": 0.53}, "log10_of_the_hop's_rate_per_s": {"100 °C": {"r²SCAN": -4.9, "PBEsol": -4.4, "RPBE": -3.1, "spread": 1.8}, "400 °C": {"r²SCAN": 3.3, "PBEsol": 3.6, "RPBE": 4.3, "spread": 1.0}}, "host_settled_by_eV": {"r²SCAN": 0.09}, "in_r²SCAN": {"start's_distance_from_the_void_Å": 0.5, "at_the_start": {"neighbours": {"Si": {"count": 4, "shortest_Å": 2.31, "mean_Å": 2.51}, "Ta": {"count": 6, "shortest_Å": 2.49, "mean_Å": 2.77}}, "charge_e": -1.4, "volume_Å³": 17.5, "moment_μB": 0.0, "atoms_near": "Si 1.74 0.23 -1.51; Si -2.36 0.53 0.29; Ta -1.30 -2.11 -0.22; Si 0.73 2.17 1.01; Ta -0.83 1.83 -1.55; Ta 2.25 0.03 1.41; Ta -1.07 -0.15 2.55; Si 0.60 -2.10 1.72; Ta 1.67 -2.42 -0.72; Ta -0.03 -1.27 -2.88; Ta -1.65 2.76 1.58"}, "host_atoms_displaced_over_1_Å_at_the_start": {}, "rise_in_the_cell's_pressure_on_insertion_GPa": 1.66, "estimated_change_at_a_relaxed_volume_eV": {"solution_energy": -0.07, "barrier": -0.02}, "at_the_top": {"neighbours": {"Si": {"count": 3, "shortest_Å": 2.38, "mean_Å": 2.5}, "Ta": {"count": 8, "shortest_Å": 2.46, "mean_Å": 2.93}}, "charge_e": -1.35, "volume_Å³": 18.5, "moment_μB": 0.0, "atoms_near": "Si 0.56 2.31 -0.15; Si 0.93 -1.21 -1.90; Ta 1.83 -1.40 0.87; Ta -1.31 0.42 -2.25; Ta -1.92 1.62 0.85; Si -2.60 -0.66 -0.29; Ta -1.42 -1.36 1.96; Ta 1.46 1.39 -2.24; Ta 0.41 0.68 3.01; Ta 2.79 1.66 0.88; Ta -1.35 -3.05 -0.85"}, "moving_most_across_the_top": "Si, 2.4 Å from the guest", "at_the_end": {"neighbours": {"Si": {"count": 2, "shortest_Å": 2.45, "mean_Å": 2.56}, "Ta": {"count": 9, "shortest_Å": 2.55, "mean_Å": 2.93}}, "charge_e": -1.22, "volume_Å³": 18.9, "moment_μB": 0.0}, "jump_Å": 2.2, "neighbours_left_behind": 5, "other_atoms_that_moved_over_1_Å": ["Si 2.4"], "band": [[0.0, 0.0], [0.3, 0.19], [0.7, 0.55], [1.0, 0.87], [1.2, 1.12], [1.5, 1.3], [1.8, 1.07], [2.0, 0.72], [2.2, 0.47]], "other_bands'_tops_eV": ["2.18 (unfinished)", "2.26 (unfinished)", "2.28 (unfinished)", "2.29 (unfinished)"], "moved_with_spin": false, "rise_in_the_cell's_pressure_from_start_to_top_GPa": 0.2}}, {"cell": 2, "solution_energy_eV": {"r²SCAN": 0.07, "PBEsol": 0.1, "RPBE": 0.09}, "barrier_eV": {"r²SCAN": 1.23, "PBEsol": 1.11, "RPBE": 1.08}, "top_over_the_element_eV": {"r²SCAN": 1.31, "PBEsol": 1.21, "RPBE": 1.16}, "end_over_start_eV": {"r²SCAN": 0.4, "PBEsol": 0.35, "RPBE": 0.34}, "log10_of_the_hop's_rate_per_s": {"100 °C": {"r²SCAN": -3.8, "PBEsol": -2.1, "RPBE": -1.6, "spread": 2.2}, "400 °C": {"r²SCAN": 3.9, "PBEsol": 4.9, "RPBE": 5.1, "spread": 1.2}}, "host_settled_by_eV": {"r²SCAN": 0.09}, "in_r²SCAN": {"start's_distance_from_the_void_Å": 0.8, "at_the_start": {"neighbours": {"Si": {"count": 3, "shortest_Å": 2.28, "mean_Å": 2.43}, "Ta": {"count": 8, "shortest_Å": 2.43, "mean_Å": 2.88}}, "charge_e": -1.52, "volume_Å³": 18.0, "moment_μB": 0.0, "atoms_near": "Si 1.16 0.11 1.96; Si -1.69 1.73 -0.21; Ta -2.09 -1.21 0.21; Ta 0.37 1.18 -2.22; Si 1.56 -1.17 -1.70; Ta 2.74 0.47 0.01; Ta 0.89 2.68 0.27; Ta 0.90 -2.67 0.56; Ta -0.94 -1.87 -2.20; Ta -0.98 1.65 2.41; Ta -0.24 -1.72 3.02"}, "host_atoms_displaced_over_1_Å_at_the_start": {}, "rise_in_the_cell's_pressure_on_insertion_GPa": 1.84, "estimated_change_at_a_relaxed_volume_eV": {"solution_energy": -0.09, "barrier": 0.0}, "at_the_top": {"neighbours": {"Si": {"count": 2, "shortest_Å": 2.32, "mean_Å": 2.62}, "Ta": {"count": 8, "shortest_Å": 2.42, "mean_Å": 2.87}}, "charge_e": -1.41, "volume_Å³": 18.9, "moment_μB": 0.0, "atoms_near": "Si -1.97 0.34 1.16; Ta 1.46 -0.39 -1.89; Ta 1.89 1.41 0.77; Ta -0.78 -2.27 0.88; Ta -1.11 1.55 -2.11; Si 1.64 -1.27 2.07; Ta -2.45 -0.93 -1.38; Ta -0.12 0.37 2.98; Ta -0.47 3.07 0.29; Si 1.48 2.33 -1.64; Ta -0.03 -3.09 -1.73"}, "moving_most_across_the_top": "the guest", "at_the_end": {"neighbours": {"Si": {"count": 1, "shortest_Å": 2.24, "mean_Å": 2.24}, "Ta": {"count": 8, "shortest_Å": 2.54, "mean_Å": 2.77}}, "charge_e": -1.61, "volume_Å³": 18.8, "moment_μB": 0.0}, "jump_Å": 2.55, "neighbours_left_behind": 6, "other_atoms_that_moved_over_1_Å": ["Si 1.8"], "band": [[0.0, 0.0], [0.2, 0.16], [0.5, 0.46], [0.8, 0.91], [1.2, 1.24], [1.6, 1.31], [2.0, 1.03], [2.4, 0.61], [2.5, 0.54]], "other_bands'_tops_eV": ["1.31", "1.55", "1.54 (unfinished)", "1.55 (unfinished)", "1.79 (unfinished)", "1.89 (unfinished)"], "moved_with_spin": false, "rise_in_the_cell's_pressure_from_start_to_top_GPa": -0.01}}, {"cell": 3, "solution_energy_eV": {"r²SCAN": 0.27, "PBEsol": 0.29, "RPBE": 0.32}, "barrier_eV": {"r²SCAN": 0.7, "PBEsol": 0.66, "RPBE": 0.68}, "top_over_the_element_eV": {"r²SCAN": 0.98, "PBEsol": 0.95, "RPBE": 1.0}, "end_over_start_eV": {"r²SCAN": -0.98, "PBEsol": -0.9, "RPBE": -0.96}, "log10_of_the_hop's_rate_per_s": {"100 °C": {"r²SCAN": 3.4, "PBEsol": 4.0, "RPBE": 3.7, "spread": 0.6}, "400 °C": {"r²SCAN": 7.9, "PBEsol": 8.2, "RPBE": 8.0, "spread": 0.3}}, "in_r²SCAN": {"start's_distance_from_the_void_Å": 1.0, "at_the_start": {"neighbours": {"Ta": {"count": 9, "shortest_Å": 2.42, "mean_Å": 2.75}}, "charge_e": -1.68, "volume_Å³": 19.4, "moment_μB": 0.0, "atoms_near": "Ta 1.39 -1.97 0.16; Ta -2.31 -0.98 -0.08; Ta 0.99 2.33 0.49; Ta 1.04 0.09 2.40; Ta -1.16 1.76 -1.65; Ta -1.70 1.45 1.61; Ta -0.41 -0.97 -2.61; Ta 2.04 0.48 -2.08; Si 2.96 0.43 0.41; Ta -0.89 -2.66 2.00"}, "host_atoms_displaced_over_1_Å_at_the_start": {"Ta": 1}, "rise_in_the_cell's_pressure_on_insertion_GPa": 1.85, "estimated_change_at_a_relaxed_volume_eV": {"solution_energy": -0.09, "barrier": -0.02}, "at_the_top": {"neighbours": {"Ta": {"count": 10, "shortest_Å": 2.42, "mean_Å": 2.9}}, "charge_e": -1.5, "volume_Å³": 20.2, "moment_μB": 0.0, "atoms_near": "Ta -1.72 -1.64 -0.45; Ta 1.57 -2.01 -0.12; Ta 1.43 2.12 0.26; Ta 1.41 -0.11 2.18; Ta -0.64 1.56 -2.01; Ta -1.52 2.17 0.91; Ta 0.03 -1.15 -2.87; Ta -2.74 -0.77 1.85; Ta 2.46 0.29 -2.32; Si 3.39 0.26 0.18; Si -2.35 -0.41 -2.57; Ta -0.47 -3.00 1.80"}, "moving_most_across_the_top": "the guest", "at_the_end": {"neighbours": {"Si": {"count": 1, "shortest_Å": 2.77, "mean_Å": 2.77}, "Ta": {"count": 9, "shortest_Å": 2.41, "mean_Å": 2.75}}, "charge_e": -1.61, "volume_Å³": 19.0, "moment_μB": 0.0}, "jump_Å": 2.63, "neighbours_left_behind": 4, "other_atoms_that_moved_over_1_Å": [], "band": [[0.0, 0.0], [0.2, 0.2], [0.1, 0.71], [0.5], [1.2, 0.53], [1.8, -0.37], [2.1, -0.81], [2.3, -0.63], [2.6], [2.6, -0.94], [2.6, -1.06]], "other_bands'_tops_eV": ["0.83", "0.83", "0.94", "0.95 (unfinished)", "1.06 (unfinished)", "1.56 (unfinished)"], "moved_with_spin": false, "rise_in_the_cell's_pressure_from_start_to_top_GPa": 0.17}}, {"cell": 3, "solution_energy_eV": {"r²SCAN": -0.46, "PBEsol": -0.54, "RPBE": -0.51}, "barrier_eV": {"r²SCAN": 1.16, "PBEsol": 1.22, "RPBE": 1.16}, "top_over_the_element_eV": {"r²SCAN": 0.7, "PBEsol": 0.68, "RPBE": 0.65}, "end_over_start_eV": {"r²SCAN": -0.25, "PBEsol": -0.15, "RPBE": -0.21}, "log10_of_the_hop's_rate_per_s": {"100 °C": {"r²SCAN": -2.8, "PBEsol": -3.6, "RPBE": -2.8, "spread": 0.8}, "400 °C": {"r²SCAN": 4.5, "PBEsol": 4.0, "RPBE": 4.5, "spread": 0.5}}, "in_r²SCAN": {"start's_distance_from_the_void_Å": 0.9, "at_the_start": {"neighbours": {"Si": {"count": 2, "shortest_Å": 2.33, "mean_Å": 2.37}, "Ta": {"count": 8, "shortest_Å": 2.57, "mean_Å": 2.75}}, "charge_e": -1.69, "volume_Å³": 18.4, "moment_μB": 0.0, "atoms_near": "Si 1.94 -0.68 1.10; Si 0.17 0.49 -2.36; Ta -0.34 -2.17 1.34; Ta -1.47 2.05 -0.58; Ta 1.14 2.01 1.22; Ta 1.04 -2.04 -1.46; Ta -1.92 -1.07 -1.76; Ta 2.56 0.52 -1.13; Ta -1.02 0.87 2.58; Ta -2.76 -0.66 0.87"}, "host_atoms_displaced_over_1_Å_at_the_start": {"Ta": 2}, "rise_in_the_cell's_pressure_on_insertion_GPa": 1.84, "estimated_change_at_a_relaxed_volume_eV": {"solution_energy": -0.09, "barrier": -0.02}, "at_the_top": {"neighbours": {"Si": {"count": 1, "shortest_Å": 2.45, "mean_Å": 2.45}, "Ta": {"count": 8, "shortest_Å": 2.46, "mean_Å": 2.81}}, "charge_e": -1.48, "volume_Å³": 19.7, "moment_μB": 0.0, "atoms_near": "Si 0.97 -1.23 -1.89; Ta -1.82 -1.65 -0.19; Ta 2.51 -0.01 0.18; Ta 0.09 2.49 -0.75; Ta -1.46 1.58 1.54; Ta -2.18 0.69 -1.69; Ta 1.05 0.52 2.60; Ta 1.06 -2.84 0.19; Ta 0.99 1.15 -3.13; Si 0.73 3.02 1.72"}, "moving_most_across_the_top": "the guest", "at_the_end": {"neighbours": {"Si": {"count": 1, "shortest_Å": 2.46, "mean_Å": 2.46}, "Ta": {"count": 9, "shortest_Å": 2.54, "mean_Å": 2.74}}, "charge_e": -1.58, "volume_Å³": 18.9, "moment_μB": 0.0}, "jump_Å": 2.25, "neighbours_left_behind": 4, "other_atoms_that_moved_over_1_Å": ["Si 2.5", "Ta 1.4", "Ta 1.3"], "band": [[0.0, 0.0], [0.1, 0.11], [0.2, 0.42], [0.3, 1.01], [0.6, 1.09], [0.9, 1.14], [1.3, 1.14], [1.9, 1.27], [2.4, 0.9], [2.4, 0.19], [2.2, -0.29]], "other_bands'_tops_eV": ["1.71 (unfinished)", "2.13 (unfinished)", "2.15 (unfinished)", "2.53 (unfinished)", "2.60 (unfinished)", "3.05 (unfinished)"], "moved_with_spin": false, "rise_in_the_cell's_pressure_from_start_to_top_GPa": 0.18}}], "run_times": ["a search for paths on the learned potential PET-MAD-S 1.6 (101 atoms): 1,899 s on 16 vCPUs (Intel Xeon).", "r²SCAN relaxations and elastic bands in our DFT code, for a guest in a void, 18 runs (101 atoms): 40 to 143 s each on one H200.", "searches for saddles and their ends with a learned potential, and not DFT, 7 runs (101 atoms): 79 to 159 s each on one shared H100.", "a search for paths on the learned potential PET-MAD-S 1.6, 5 runs (101 atoms): 1,473 to 4,127 s each on 4 vCPUs (AMD EPYC).", "searches for lower electronic states, and single points in r²SCAN, PBEsol and RPBE, in our DFT code, 10 runs (100 to 101 atoms): 44 to 145 s each on one H200.", "r²SCAN relaxation of an element's crystal in our DFT code (1 atoms): 9 s on 8 vCPUs (AMD EPYC).", "PBEsol relaxation of an element's crystal in our DFT code (1 atoms): 7 s on 8 vCPUs (AMD EPYC).", "RPBE relaxation of an element's crystal in our DFT code (1 atoms): 9 s on 8 vCPUs (AMD EPYC).", "searches for lower electronic states, and single points in r²SCAN, PBEsol and RPBE, in our DFT code (100 atoms): 52 s on one H100."]}